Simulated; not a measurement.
{"formula": "V5O9", "space_group": "P-1", "property": "a calculation that gave no result", "of": {"calculation": "a calculation of masses in HSE06", "settings": {"carriers": "both"}}, "method": {"name": "a calculation of masses in HSE06, for the crystal as relaxed in r²SCAN+U (U = 1 eV on V)", "program": "dft"}, "notes": ["The remaining notes are on the crystal's structure and ground state.", "r²SCAN+U can choose the wrong magnetic order, or give one to a crystal that really has none."], "caution": "The crystal's structure or ground state is in some doubt; see the notes after the results.", "structure": {"cell": {"a": 5.5, "b": 6.962, "c": 8.404, "alpha": 70.55, "beta": 74.75, "gamma": 71.83}, "sites": [["V", "1a", 0, 0, 0], ["V", "1c", 0, 0.5, 0], ["V", "2i", 0.2659, 0.1833, 0.5754], ["V", "2i", 0.2782, 0.6776, 0.5833], ["V", "2i", 0.3599, 0.6634, 0.1963], ["V", "2i", 0.3593, 0.145, 0.2124], ["O", "2i", 0.0282, 0.688, 0.756], ["O", "2i", 0.0636, 0.7021, 0.4194], ["O", "2i", 0.0907, 0.696, 0.0788], ["O", "2i", 0.2526, 0.9631, 0.136], ["O", "2i", 0.2873, 0.996, 0.7943], ["O", "2i", 0.3113, 0.9643, 0.4647], ["O", "2i", 0.3719, 0.3498, 0.9772], ["O", "2i", 0.4086, 0.3488, 0.3269], ["O", "2i", 0.4189, 0.3678, 0.633]], "relaxed_in": "r²SCAN+U (U = 1 eV on V)", "starting_structure": "a measured one from the Crystallography Open Database"}, "ground_state": {"method": "r²SCAN+U", "program": "dft", "energy_above_hull_meV_per_atom": 1, "magnetic_order": "ferromagnetic"}, "notes_on_the_results": {"notes": ["It was stopped before it finished.", "The remaining notes are on the crystal's structure and ground state.", "The crystal comes out as a metal with its U, which suits insulators: a U favours moments, and an order of charges or orbitals that would open a gap can be missed."]}, "run_times": {"this_calculation": ["HSE06 single point with band energies, 174 runs (28 atoms, 60 k-points, spin-polarised): from 91 min (bands at 1 k-point) to 5.9 h (bands at 7 k-points) on 16 vCPUs, summing to 547 h.", "PBEsol+U single point, 2 runs (28 atoms, 12 k-points, spin-polarised): 31 s to 5.3 min each on 4 vCPUs.", "PBEsol+U search for the lowest filling of the orbitals (28 atoms, 12 k-points, spin-polarised, light settings): 4.8 min on 4 vCPUs (Intel Xeon).", "Together these used 8754 vCPU-hours."]}}